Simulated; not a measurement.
{"formula": "EuAuSb", "space_group": "P6_3/mmc", "property": "Bader charges", "method": {"name": "r²SCAN+rVV10, with Bader's analysis of the density", "program": "our DFT code", "known_error": "In our tests on over 100 crystals, our DFT code's and VASP's mean charges of an element differed by 0.01 e in the median, and by about 0.3 e at most, in perchlorates, where our DFT code's match a calculation with all the electrons."}, "notes": ["A Bader charge is not an oxidation state: in a salt it's usually smaller, and in an alloy it also counts how the atoms share the space.", "Our own script averages the atoms' charges, and gives any maximum of the density on a bond between two like atoms of a non-metal or metalloid to those atoms.", "Electrons between the atoms, as in an electride, count as an atom's unless the density has a maximum there.", "The values leave out spin–orbit coupling.", "The remaining notes are on the crystal's structure and ground state.", "r²SCAN can make the volume of a compound of divalent Eu 5% too small."], "caution": "The crystal's structure or ground state is in some doubt; see the notes after the results.", "structure": {"cell": {"a": 4.681, "c": 8.296}, "sites": [["Eu", "2a", 0, 0, 0], ["Au", "2c", "1/3", "2/3", 0.25], ["Sb", "2d", "1/3", "2/3", 0.75]], "relaxed_in": "r²SCAN+rVV10", "starting_structure": "a measured one from the Crystallography Open Database"}, "values": {"mean_charges_e": {"Eu": 1.39, "Au": -0.88, "Sb": -0.51}, "mean_basin_volumes_Å3": {"Eu": 20.7, "Au": 27.6, "Sb": 30.4}}, "ground_state": {"method": "r²SCAN+rVV10", "program": "our DFT code", "energy_above_hull_meV_per_atom": 0, "magnetic_order": "ferromagnetic"}, "notes_on_the_results": {"notes": ["The remaining notes are on the crystal's structure and ground state.", "r²SCAN puts europium's filled 4f states too high, which often closes a gap, and then makes its magnetic order unreliable. In that functional the crystal's electrons nearly fill whole bands, so the real one may well be a semiconductor.", "Spin–orbit coupling takes the ground state's density of states at the Fermi level from 0.14 to 0.23 per eV per atom.", "r²SCAN+rVV10 can choose the wrong magnetic order in a metal."]}, "run_times": {"this_property": ["Our DFT code, r²SCAN+rVV10 single point with Bader charges (6 atoms, 648 k-points, spin-polarised): 75 s on 4 vCPUs (AMD EPYC)."]}}